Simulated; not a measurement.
{"formula": "BiIrS", "space_group": "P2_13", "property": "point defect", "of": {"defect": "Bi vacancy"}, "method": {"name": "HSE06 supercell at one k-point, with the atoms held where r²SCAN left them after a search in PBEsol, and corrected for its size", "program": "VASP 6.6.1, with our DFT code for the band gap and the permittivities, and pydefect 0.10.1 for the correction", "known_error": "This sort of defect wasn't checked systematically, but donors' levels deeper than 0.1 eV were 0.3 eV from measured ones on average, and anion vacancies' 0.5 eV."}, "notes": ["Each charge's spin was chosen in PBEsol, at a k-point that splits degenerate levels, so a higher one may be the true one.", "The remaining notes are on the crystal's structure and ground state.", "Without spin–orbit coupling, the gap in r²SCAN of a compound of Pb, Bi or Po can be far wider than the real one, as it is in PbTe and Bi₂Te₃.", "With spin–orbit coupling a gap in r²SCAN is usually too narrow, so it needn't be nearer the real one than the gap without."], "caution": "Some of these results are doubtful; see the notes after them.", "structure": {"cell": {"a": 6.185}, "sites": [["Bi", "4a", 0.3711, 0.3711, 0.3711], ["Ir", "4a", 0.0217, 0.0217, 0.0217], ["S", "4a", 0.6175, 0.6175, 0.6175]], "relaxed_in": "r²SCAN", "starting_structure": "a calculated one from the Materials Project"}, "values": {"host_band_gap_eV": 1.4}, "ground_state": {"method": "r²SCAN", "program": "our DFT code", "energy_above_hull_meV_per_atom": 0, "magnetic_order": "none"}, "notes_on_the_results": {"notes": ["Charges from +3 to −3 were calculated, in a supercell of 48 atoms whose images lie 10.7 Å apart. There, at one mean-value k-point, away from Γ, VASP relaxed 24 defect structures with PBEsol, and then, with r²SCAN, the best at each charge that the defect held. A relaxation stops, often at its first step in the second functional, once it is predicted to gain under 4 meV more in the first or 8 meV in the second, and that gain is counted. One that runs out of steps may have up to 50 meV left. The size correction (after Kumagai and Oba) uses a static permittivity of 26.", "VASP then ran HSE06 on seven of the defect's structures and on the perfect cell, with the atoms held. Those are the states that were stable in r²SCAN or might become so, and the hybrid hasn't tested any other charge. The valence-band top is the perfect cell's highest level, moved by r²SCAN's step from its k-point to the true top, and the gap of 1.4 eV is HSE06's by our DFT code. These values leave out spin–orbit coupling, which narrows the ground state's gap by 0.18 eV.", "The study in r²SCAN has these doubts. A separate search, for the crystal's neutral vacancies, which our DFT code relaxed from a learned potential's guesses, found this defect lower, with a formation energy at the valence-band top of 3.12 eV at a charge of 0. So which charges are stable isn't settled, nor is any level or energy that this undercuts. The hybrid ran only on its structures, so a level beside a charge of +2, +1, 0, −1 and −2 isn't settled here either.", "A charge of +3 isn't counted, since its last carriers may belong to the host, and stay near the defect only in so small a cell. But it may be a real state of the defect.", "As the Fermi level rises through the gap, the defect's charge seems to go from +3 to +2, then +1, then 0, then −1, then −2. (+3/+2) isn't settled, and came out 0.09 eV above the valence-band top and 1.32 eV below the conduction-band bottom. (+2/+1) isn't settled, and came out 0.29 eV above the valence-band top and 1.12 eV below the conduction-band bottom. (+1/0) isn't settled, and came out 0.64 eV above the valence-band top and 0.76 eV below the conduction-band bottom. (0/−1) isn't settled, and came out 0.77 eV above the valence-band top and 0.63 eV below the conduction-band bottom. (−1/−2) isn't settled, and came out 0.95 eV above the valence-band top and 0.46 eV below the conduction-band bottom.", "Counting from the valence-band top, the study from r²SCAN's energies, in the same gap, has (+2/+1) at 0.35 eV; (+1/0) at 0.68 eV; (0/−1) at 0.87 eV; (−1/−2) at 0.99 eV. Not all of that study's levels are settled.", "At a charge of +1, its nearest S (at first 2.64 Å away) moves about 0.2 Å inwards, and its 3 nearest Ir (at first 2.69 Å away) move about 0.15 Å outwards. At a charge of 0, with one unpaired electron and 52% of the atoms' spin on one Ir, its nearest S (at first 2.64 Å away) moves about 0.2 Å inwards, and its 3 nearest Ir (at first 2.69 Å away) move about 0.1 Å outwards. At a charge of +2, with one unpaired electron and 80% of the atoms' spin on one S and three Ir, its nearest S (at first 2.64 Å away) moves about 0.05 Å outwards, and its 3 nearest Ir (at first 2.69 Å away) move about 0.15 Å outwards. At a charge of −1, with two unpaired electrons and 69% of the atoms' spin on two Ir, its nearest S (at first 2.64 Å away) moves about 0.15 Å inwards, and its 3 nearest Ir (at first 2.69 Å away) move about 0.1 Å outwards. At a charge of +3, its nearest S (at first 2.64 Å away) moves about 0.15 Å outwards, and its 3 nearest Ir (at first 2.69 Å away) move about 0.2 Å outwards.", "This method has missed carriers that trap themselves on low-spin Co in its oxides, so it may miss one on Ir here, and a level near a band edge may in truth be deeper. That near the valence-band top, and at so high a charge, (+3/+2) and (+2/+1) may not lie in the gap at all, given the error of the correction for the cell's size."]}, "run_times": {"this_property": ["Our DFT code, r²SCAN single point (12 atoms, 54 k-points): 10 s on 4 vCPUs (AMD EPYC).", "Our DFT code, HSE06 single point with band energies (12 atoms, 54 k-points, bands at 4 k-points): 89 s on 16 vCPUs (AMD EPYC).", "Our DFT code, r²SCAN single point with band energies (12 atoms, 5×5×5 k-mesh, bands at 4 k-points): 10 s on 4 vCPUs (AMD EPYC).", "Our DFT code, r²SCAN DFPT Γ-point phonons, permittivity and Born charges with their ground state (12 atoms, 5×5×5 k-mesh, further k-points of its own for the field's response): 46 s on 16 vCPUs (AMD EPYC).", "pydefect, finite-size charge corrections, 33 runs: 2 to 3 s each on 4 vCPUs, summing to 72 s.", "Its runs, timed or not, include those on the perfect crystal, and the semilocal search for the defect's structures."]}}